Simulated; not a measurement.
{"formula": "Ti5Ta4W2", "space_group": "P-1", "property": "orbital make-up of the electronic states", "method": {"name": "r²SCAN, with Löwdin's projections of the states", "program": "our DFT code", "known_error": "In our tests on 61 crystals, our DFT code and VASP agreed within 0.05 eV on a centre and 1 point on a share nine times in ten, but another choice of orbitals often changes a share by 10 to 60% of itself, and typically moves a centre by 0.1 eV, or by 0.3 for an early metal's d and 0.7 for a metal's p."}, "notes": ["Our DFT code projects the states on free atoms' orbitals, made orthogonal by Löwdin's method, and our own script averages over energy, so counts and shares are approximate.", "A shell's centre is the mean energy of the middle 80% of its filled states, over all its element's atoms, and its marks are the means around their 10% and 90% points. Its count includes its share of the bonds, so a formally empty shell has one too.", "Energies are from the Fermi level, and states are counted down to −17 eV. A shell may have gaps between its marks, so its centre is a mean and needn't be a level. Weight in a distant band can pull a mark far out, and the centre too.", "Densities of states are of both spins, and are converged to about 5%, except beside narrow peaks and in dips. Those at the Fermi level are averaged over about 0.1 eV, so beside a steep edge they take in its tail.", "The rest of the states lies in shells that aren't named, such as most elements' outer s, or in no orbital, as between the atoms. Most metals' empty p shells aren't projected on, so their neighbours' counts and shares take in part of that weight.", "These states are calculated without spin–orbit coupling, which would split Ta 5d and W 5d."], "caution": "The crystal's structure or ground state is in some doubt; see the notes after the results.", "structure": {"cell": {"a": 2.842, "b": 7.092, "c": 9.54, "alpha": 92.17, "beta": 95.62, "gamma": 98.17}, "sites": [["Ti", "1a", 0, 0, 0], ["Ti", "2i", 0.0274, 0.8125, 0.4435], ["Ti", "2i", 0.4769, 0.0799, 0.2745], ["Ta", "2i", 0.2108, 0.6378, 0.9113], ["Ta", "2i", 0.2874, 0.4594, 0.3612], ["W", "2i", 0.3754, 0.2748, 0.8217]], "relaxed_in": "r²SCAN", "starting_structure": "a calculated one from the Alexandria database"}, "values": {"filled_shells": {"Ti 3d": {"electrons_per_atom": 2.9, "centre_eV": -1.2, "lower_mark_eV": -3.0, "upper_mark_eV": -0.2}, "Ta 5d": {"electrons_per_atom": 4.1, "centre_eV": -1.86, "lower_mark_eV": -3.8, "upper_mark_eV": -0.4}, "W 5d": {"electrons_per_atom": 5.1, "centre_eV": -2.01, "lower_mark_eV": -3.7, "upper_mark_eV": -0.6}}, "states_at_the_fermi_level_per_eV_per_atom": 1.22, "mean_states_per_eV_per_atom_in_ranges_from_the_fermi_level": {"−1.5 to 0 eV": 1.41, "−0.3 to 0 eV": 1.35, "0 to 0.3 eV": 1.19, "0 to 1.5 eV": 0.81}, "shares_at_the_fermi_level_percent": {"Ti 3d": 48, "Ta 5d": 28, "W 5d": 9, "the rest": 16}, "states_at_the_fermi_level_per_eV_per_atom_of_its_element": {"Ti 3d": 1.28, "Ta 5d": 0.93, "W 5d": 0.61}}, "ground_state": {"method": "r²SCAN", "program": "our DFT code", "energy_above_hull_meV_per_atom": 80, "magnetic_order": "antiferromagnetic"}, "notes_on_the_results": {"notes": ["Within 1.5 eV of the Fermi level the density of states, per eV and atom and averaged over about 0.1 eV, is highest (1.53) at −1.30 eV. It stays above half of that from −1.93 to +0.93 eV, which reaches beyond those 1.5 eV. Within 1.5 eV of the Fermi level it is lowest (0.36) at +1.30 eV.", "The remaining notes are on the crystal's structure and ground state.", "DFT often gives a metal weak moments that the real one lacks, so this one's may not be real."]}, "run_times": {"this_property": ["Our DFT code, r²SCAN single point with density of states (22 atoms, 140 k-points, 840-point k-mesh for the density of states, spin-polarised): 4.6 min on 16 vCPUs (AMD EPYC)."]}}